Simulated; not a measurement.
{"formula": "K5AuP2", "space_group": "P6_3/mmc", "property": "band gap", "method": {"name": "HSE06, without phonons or spin–orbit coupling, but for the values that name the coupling", "program": "dft", "known_error": "In our tests on 150 semiconductors to which it gave 1 to 4 eV, HSE06 missed the measured gap by 0.3 eV on average, and was up to about 1 eV too narrow in ionic ones."}, "notes": ["The change that spin–orbit coupling makes to the gap is from HSE06 made self-consistent with it."], "structure": {"cell": {"a": 5.597, "c": 18.645}, "sites": [["K", "2c", "1/3", "2/3", 0.25], ["K", "4e", 0, 0, 0.1466], ["K", "4f", "1/3", "2/3", 0.049], ["Au", "2d", "1/3", "2/3", 0.75], ["P", "4f", "1/3", "2/3", 0.6221]], "relaxed_in": "r²SCAN+rVV10", "starting_structure": "a measured one from the Crystallography Open Database"}, "values": {"band_gap_eV": 1.23, "gap_type": "indirect", "valence_top_at": "M", "conduction_bottom_at": "Γ", "least_direct_gap_eV": 1.29, "least_direct_gap_at": "Γ", "band_gap_with_spin_orbit_eV": 1.23, "gap_type_with_spin_orbit": "direct, or nearly so", "least_direct_gap_with_spin_orbit_eV": 1.23}, "ground_state": {"method": "r²SCAN+rVV10", "program": "dft", "energy_above_hull_meV_per_atom": 0, "band_gap_eV": 0.84, "band_gap_with_spin_orbit_eV": 0.84, "magnetic_order": "none"}, "run_times": {"this_property": ["HSE06 single point with band energies (16 atoms, 50 k-points, bands at 4 k-points): 31 s on 32 vCPUs (AMD EPYC).", "HSE06 single point with band energies (16 atoms, 9 k-points, bands at 1 k-point): 15 s on 16 vCPUs (AMD EPYC).", "HSE06+SOC single point with band energies (16 atoms, 9 k-points, bands at 1 k-point): 55 s on 32 vCPUs (AMD EPYC).", "Together these used 50 vCPU-minutes."]}}